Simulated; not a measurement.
{"formula": "Al2V4O9", "space_group": "C2/c", "property": "effective masses", "method": {"name": "r²SCAN+U without spin–orbit coupling or phonons, as the bare bands' conductivity masses, averaged over each edge's carriers at 300 K", "program": "The DFT code and BoltzTraP2 26.3.1"}, "notes": ["A carrier's mass is the harmonic mean over directions.", "The distance to the next band is the least at one k-point, among the states within 0.1 eV of the edge.", "The moments are held in their order, which a real crystal may have lost at 300 K. Another order, even of nearly the same energy, can halve or double a heavy mass.", "Values are capped at 50 mₑ. A heavier mass is only rough, and the interpolation's noise can make it far too light.", "These masses can depend strongly on the U, and with the same U two codes differed by a quarter in one of our tests. Real carriers in such a crystal may hop as small polarons, which are left out.", "The remaining notes are on the crystal's structure and ground state.", "In our tests on oxides, the gap in r²SCAN with a U missed measured ones by 0.5 eV on average, and was about as often too wide as too narrow.", "r²SCAN+U can choose the wrong magnetic order, or give one to a crystal that really has none.", "With a U, an order of the d orbitals can distort a crystal far more than it really does."], "caution": "Some of these results are doubtful; see the notes after them.", "values": {"electron_mass_mₑ": 7.1, "electron_masses_by_direction_mₑ": {"along b": 3.1, "at 10° from the normal to the ab plane": 12, "at 10° from a": "over 50"}, "electron_density_of_states_mass_mₑ": 7.7, "effective_density_of_conduction_states_at_300_K_per_cm3": 5.3e+20, "distance_to_the_next_conduction_band_of_its_spin_eV": 0.0, "hole_mass_mₑ": 11, "hole_masses_by_direction_mₑ": {"along b": 4.9, "along c": 17, "along a": "over 50"}, "hole_density_of_states_mass_mₑ": 9.7, "effective_density_of_valence_states_at_300_K_per_cm3": 7.6e+20, "distance_to_the_next_valence_band_of_its_spin_eV": 0.0}, "structure": {"cell": {"a": 8.612, "b": 4.951, "c": 13.522, "beta": 90.79}, "sites": [["Al", "8f", 0.001, 0.0047, 0.1504], ["V", "8f", 0.1643, 0.5, 0.0169], ["V", "8f", 0.165, 0.4909, 0.8139], ["O", "4e", 0, 0.2917, 0.25], ["O", "8f", 0.0098, 0.3272, 0.914], ["O", "8f", 0.1467, 0.1419, 0.7525], ["O", "8f", 0.1605, 0.1953, 0.4141], ["O", "8f", 0.1735, 0.1471, 0.0859]], "relaxed_in": "r²SCAN+U (U = 1 eV on V)", "starting_structure": "a calculated one from the Alexandria database"}, "ground_state": {"method": "r²SCAN+U", "program": "dft", "energy_above_hull_meV_per_atom": 30, "magnetic_order": "antiferromagnetic", "kind_of_order_is_decided_in_this_method": false}, "notes_on_the_results": {"notes": ["Electrons: 3.12 mₑ along b, 11.7 at 10° from the normal to the ab plane and 53 at 10° from a, with a harmonic mean of 7.05. Their density-of-states mass, with all bands and valleys, is 7.68 mₑ. At the edge's own wavevector, the next band of its spin lies 0.09 eV higher. Among the states within 0.1 eV of the edge, that vertical distance falls to zero.", "Holes: 4.91 mₑ along b, 17.4 along c and 1300 along a, with a harmonic mean of 11.5. Their density-of-states mass, with all bands and valleys, is 9.69 mₑ. At the edge's own wavevector, the next band of its spin lies 0.05 eV lower. Among the states within 0.1 eV of the edge, that vertical distance falls to zero.", "The gap of these bands, 0.89 eV, is well under HSE06's, 2.33, but HSE06 can overstate the gaps of such compounds, so either may be the nearer.", "The magnetic cell is twice as large as the crystal's primitive cell. That folds the bands, so the next band can be the same one, brought from another wavevector.", "The remaining notes are on the crystal's structure and ground state.", "The crystal's relaxation began in space group P-3c1 with 30 atoms in the primitive cell, and didn't keep that symmetry.", "The magnetic order is undecided, since the states that were compared may fill their orbitals differently.", "In rougher runs, whose k-points may differ, another magnetic order has nearly the lowest one's energy, and a gap in r²SCAN+U that is about 0.5 eV wider.", "Against the structure on which the magnetic orders were first compared, the lowest one's relaxation shifts atoms by up to 0.05 Å."], "on_the_method": {"known_error": "We have no test on magnets or on bands as narrow as its electrons' and holes', whose masses depend strongly on the functional and the U, and whose real carriers often hop as small polarons."}}, "run_times": {"this_property": ["r²SCAN+U single point with band energies, 8 runs (60 atoms, 72 k-points, spin-polarised): from 34 s (bands at 5 k-points) to 3.3 min (bands at 160 k-points) on 16 vCPUs (AMD EPYC), summing to 16 min.", "BoltzTraP2, band interpolation and Boltzmann transport (60 atoms, 26 bands, 126 irreducible k-points): 6 s on 4 vCPUs (AMD EPYC).", "Together these used 4.3 vCPU-hours."]}}